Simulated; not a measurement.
{"formula": "ZrP2O6F2", "space_group": "P-3m1", "property": "band gap", "method": {"name": "HSE06, without phonons or spin–orbit coupling, but for the values that name the coupling", "program": "dft"}, "values": {"band_gap_eV": 6.0, "gap_type": "direct", "valence_top_at": "Γ", "conduction_bottom_at": "Γ", "least_direct_gap_eV": 6.0, "band_gap_with_spin_orbit_eV": 6.0}, "structure": {"cell": {"a": 5.464, "c": 5.695}, "sites": [["Zr", "1a", 0, 0, 0], ["P", "2d", "1/3", "2/3", 0.2771], ["O", "6i", 0.1796, 0.8204, 0.2067], ["F", "2d", "1/3", "2/3", 0.549]], "relaxed_in": "r²SCAN+rVV10", "starting_structure": "a calculated one from the Open Quantum Materials Database"}, "ground_state": {"method": "r²SCAN+rVV10", "program": "dft", "energy_above_hull_meV_per_atom": 0, "band_gap_eV": 4.8, "magnetic_order": "none"}, "notes_on_the_results": {"notes": ["Spin–orbit coupling doesn't change the gap in r²SCAN on this structure, and so is taken not to change HSE06's.", "The remaining notes are on the crystal's structure and ground state.", "The crystal's relaxation began in space group P-3 with 11 atoms in the primitive cell, and ended within 0.03 Å of the higher symmetry of space group P-3m1."], "on_the_method": {"known_error": "In our tests on crystals other than halides to which it gave 4 to 6 eV, HSE06 missed 14 measured band gaps by 0.4 eV on average, nearly always too narrow, and 28 edges of absorption by as much, either way."}}, "run_times": {"this_property": ["HSE06 single point (11 atoms, 4×4×4 k-mesh): 9 s on 16 vCPUs (AMD EPYC).", "r²SCAN single point, 2 runs (11 atoms): 8 s (72 k-points) and 17 s (324 k-points) on 4 vCPUs (AMD EPYC).", "r²SCAN single point with band energies, 2 runs (11 atoms, 72 k-points): 6 s (bands at 4 k-points) and 13 s (bands at 90 k-points) on 4 vCPUs (AMD EPYC).", "r²SCAN+SOC single point with band energies (11 atoms, 72 k-points, with a search for the band edges over many further k-points): 8 s on 16 vCPUs (AMD EPYC).", "Together these used 7.5 vCPU-minutes.", "Of these, the runs added for a study of the band edges with spin–orbit coupling (methods run: r²SCAN, r²SCAN+SOC) used 5.1 vCPU-minutes.", "A calculation may also rest on runs that weren't added for it."]}}